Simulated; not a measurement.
{"formula": "Ru2PdAl3", "space_group": "Cmmm", "property": "relaxed structure and formation energy", "method": {"name": "r²SCAN", "program": "dft", "known_error": "On alloys and other crystals with few anions or none in our tests, it missed measured formation enthalpies by 0.05 eV per atom and volumes by 1.5% on average. Its competing phases and elements may have used any of our builds. Put on one zero, their energies agreed within 0.13 meV per atom in nine of ten, but about one magnetic run in fifty ended in another state."}, "notes": ["A learned potential took the relaxation's first steps, and DFT finished it. No distortion of lower symmetry was looked for, except any that an order of spins or orbitals brings, so the crystal may be unstable against one.", "The hull is built from a list of measured and predicted phases of these elements, in the same method. Most of those were relaxed by a learned potential and then loosely by DFT, which in a few left the potential's cell as it was.", "In our tests the cohesive energies of 22 transition metals missed by 0.4 eV per atom on average, and a compound carries its elements' errors in proportion.", "The states at the Fermi level are averaged over about 0.1 eV.", "A label such as Al1 counts that element's sites, in the structure's order.", "The formation energy is relative to hcp Ru, fcc Pd (ferromagnetic in r²SCAN, unlike the real metal; the moments lower that metal by about 10 meV per Pd atom) and fcc Al."], "caution": "Some of these results are doubtful; see the notes after them.", "values": {"formation_energy_eV_per_atom": -0.881, "energy_above_hull_meV_per_atom": 0, "cohesive_energy_eV_per_atom": 5.46, "band_gap_eV": 0.0, "states_at_fermi_level_per_eV_per_atom": 0.19, "unenhanced_sommerfeld_coefficient_mJ_per_K2_per_mol_of_atoms": 0.46, "density_g_per_cm3": 8.02, "volume_Å3_per_atom": 13.44, "magnetic_order": "none", "dimensions_of_bonding": 3, "is_polar": false, "nearest_neighbours_Å": {"Ru–Al": 2.55, "Pd–Al": 2.59}, "neighbours": {"Ru": "8 Al (2 at 2.55, 2 at 2.57 and 4 at 2.59 Å), 2 Pd at 2.93 Å and 4 Ru (2 at 3.05 and 2 at 3.06 Å)", "Pd": "8 Al (4 at 2.59 and 4 at 2.68 Å), 4 Ru at 2.93 Å and 2 Pd at 3.05 Å", "Al1": "4 Ru at 2.55 Å, 4 Pd at 2.59 Å and 6 Al (4 at 3.04 and 2 at 3.05 Å)", "Al2": "6 Ru (2 at 2.57 and 4 at 2.59 Å), 2 Pd at 2.68 Å and 6 Al (2 at 2.84, 2 at 3.04 and 2 at 3.05 Å)"}, "lowest_mixture_of_other_formulas": [{"formula": "Ru3PdAl4", "space_group": "Pmmm", "share_of_atoms": 0.667, "formation_energy_eV_per_atom": -0.833, "structure_is_from": "Alexandria"}, {"formula": "RuPdAl2", "space_group": "P4/mmm", "share_of_atoms": 0.333, "formation_energy_eV_per_atom": -0.903, "structure_is_from": "Alexandria"}], "energy_above_that_mixture_meV_per_atom": -24}, "structure": {"cell": {"a": 4.188, "b": 12.631, "c": 3.048}, "sites": [["Ru", "4i", 0, 0.3383, 0], ["Pd", "2a", 0, 0, 0], ["Al", "2c", 0.5, 0, 0.5], ["Al", "4j", 0, 0.1742, 0.5]], "relaxed_in": "r²SCAN", "before_relaxation": {"source": "a guess, made by putting other elements into another crystal's structure, and relaxing or resizing it with learned potentials", "space_group": "Cmmm", "cell": {"a": 4.199, "b": 12.652, "c": 3.038}, "sites": [["Ru", "4i", 0, 0.3381, 0], ["Pd", "2a", 0, 0, 0], ["Al", "2c", 0.5, 0, 0.5], ["Al", "4j", 0, 0.1735, 0.5]]}}, "notes_on_the_results": {"notes": ["Learned potentials relaxed some other structures of this formula and put them higher, and DFT didn't calculate them, so one may still be lower. The nearest is in space group P4/mmm, and is estimated to lie about 30 meV per atom higher.", "The relaxed crystal is itself among the listed phases, one built by analogy with a form of LiRu₂Al₃.", "No lower state came from starting with parallel spins."]}, "run_times": {"relaxation_and_ground_state": ["The learned potential PET-MAD, first guess at the structure, which DFT may not use (6 atoms): 9 s on 4 vCPUs (AMD EPYC).", "r²SCAN single point, 5 runs (6 atoms): from 8 s (120 k-points, spin-polarised) to 17 s (1,080 k-points) on 4 vCPUs (AMD EPYC), summing to 55 s.", "r²SCAN relaxation (6 atoms, 432 k-points, 5 steps): 12 s on 4 vCPUs (AMD EPYC).", "r²SCAN single point with band energies (6 atoms, 560 k-points, bands at 415 k-points): 6 s on 16 vCPUs (AMD EPYC).", "Together these used 6.7 vCPU-minutes."]}}